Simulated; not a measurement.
{"formula": "TiVSb", "space_group": "Pmmn", "property": "electric field gradients and quadrupole couplings", "method": {"name": "r²SCAN", "program": "dft", "known_error": "In our tests on 74 crystals, none a known magnet or with a U, 83 quadrupole couplings lay typically 10% from the measured ones, but small ones can be far off, and in four salts with nearly degenerate d orbitals Fe's Mössbauer splittings were mostly 1.6 to 3 times too large."}, "notes": ["The gradients are for atoms at rest. Vzz is the tensor's principal value of largest size. A coupling is the size of eQVzz/h, for the isotope's tabulated quadrupole moment Q (Stone, IAEA, INDC(NDS)-0833, 2021).", "Spin–orbit coupling is left out, which can move the gradients at and beside Sb. In our tests it moved some heavy elements' by next to nothing, and Bi's in Bi₂Se₃ by over half.", "The gradients are those of the magnetic state, whose order, uneven filling of the orbitals or slight distortion can give a site a gradient or an asymmetry that the structure's symmetry forbids. Where it makes a site's atoms differ, the largest is given. An NQR line leaves out the hyperfine field of that order, which would split it.", "The remaining notes are on the crystal's structure and ground state.", "r²SCAN's large moments on V made several metals' volumes over 5% too large in our tests."], "caution": "Some of these results are doubtful; see the notes after them.", "structure": {"origin_choice": 2, "cell": {"a": 3.607, "b": 4.18, "c": 7.129}, "sites": [["Ti", "2a", 0.25, 0.25, 0.1644], ["V", "2b", 0.25, 0.75, 0.5168], ["Sb", "2a", 0.25, 0.25, 0.7743]], "relaxed_in": "r²SCAN", "starting_structure": "a calculated one from the Alexandria database"}, "values": {"sites": {"Ti": {"Vzz_1e21_V_per_m2": -3.88, "asymmetry": 0.52, "isotope": "49Ti", "quadrupole_coupling_size_MHz": 23.2, "highest_NQR_line_MHz": 4.83}, "V": {"Vzz_1e21_V_per_m2": -1.38, "asymmetry": 0.1, "isotope": "51V", "quadrupole_coupling_size_MHz": 1.74, "highest_NQR_line_MHz": 0.372}, "Sb": {"Vzz_1e21_V_per_m2": 1.9, "asymmetry": 0.37, "Vzz_axis": "along a", "isotope": "121Sb", "quadrupole_coupling_size_MHz": 24.9, "highest_NQR_line_MHz": 7.29}}}, "ground_state": {"method": "r²SCAN", "program": "dft", "energy_above_hull_meV_per_atom": 20, "magnetic_order": "antiferromagnetic"}, "notes_on_the_results": {"notes": ["By Löwdin's projections, Sb's p orbital along the axis of Vzz holds 1.26 electrons, and the two across it 1.32 each on average. These counts move charge from anions to cations, so they compare only between sites with like neighbours, and to about 0.03 electron. In our tests an imbalance of under 0.2 electron followed the gradient poorly.", "At Ti and V, a coarser mesh of k-points may change the gradient by up to a quarter, or by 0.04 × 10²¹ V/m² where it is small.", "The remaining notes are on the crystal's structure and ground state.", "Only some starts reach its moments, and DFT often gives such a metal moments that the real one lacks, so this one's may not be real."]}, "run_times": {"this_property": ["r²SCAN single point with electric field gradients, 2 runs (6 atoms, spin-polarised): 77 s (1,716 k-points) and 2.5 min (3,584 k-points) on 16 vCPUs (AMD EPYC).", "r²SCAN single point (6 atoms, 800 k-points, spin-polarised): 2.1 min on 4 vCPUs (AMD EPYC).", "Together these used 69 vCPU-minutes."]}}